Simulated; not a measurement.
{"formula": "BaSrZnP2", "space_group": "Cmc2_1", "property": "dielectric response", "method": {"name": "r²SCAN perturbation theory for the field, and r²SCAN+rVV10 finite displacements for the vibrations, at 0 K", "program": "dft", "known_error": "In our tests against measurements, in r²SCAN, electronic permittivities of main-group and closed-shell compounds were typically 4% too high (65 crystals), and static ones under 20 were 4% off (85, mostly measured at room temperature)."}, "notes": ["In our tests on crystals that have gaps under 1.5 eV and no Pb or Bi, the electronic permittivity was up to 40% off.", "The indices and the reflectance, at normal incidence, hold well below the gap and above the vibrations, and the polarisability is by Clausius and Mossotti's relation. A single permittivity is a mean over directions, and the single index and the reflectance follow from the mean electronic permittivity. The principal indices are listed lowest first, and the birefringence is their spread.", "Tensors have x along a and y in the plane of a and b, and a Born tensor is that of the atom at its site's listed position, with a row for each direction of the field. An element's sites are numbered in the structure's order.", "The listed frequencies are harmonic, at Γ and transverse, with each degenerate set given once. Stability away from Γ wasn't calculated.", "The static permittivity is for a cell that keeps its shape, so it leaves out any part from a piezoelectric strain."], "caution": "Some of these results are doubtful; see the notes after them.", "structure": {"cell": {"a": 4.283, "b": 16.691, "c": 7.419}, "sites": [["Ba", "4a", 0, 0.2057, 0], ["Sr", "4a", 0, 0.0317, 0.3166], ["Zn", "4a", 0, 0.4109, 0.167], ["P", "4a", 0, 0.1582, 0.594], ["P", "4a", 0, 0.4436, 0.5218]], "relaxed_in": "r²SCAN+rVV10", "starting_structure": "a calculated one, made by putting other elements into a structure from the Materials Project or the Crystallography Open Database and relaxing it with the learned potential PET-OMat"}, "values": {"static_permittivity": 17.3, "electronic_permittivity": 8.71, "ionic_permittivity": 8.61, "refractive_index": 2.95, "principal_refractive_indices": [2.922, 2.965, 2.966], "birefringence": 0.044, "reflectance_below_the_gap": 0.244, "electronic_polarisability_Å3_per_formula_unit": 22.8, "static_permittivity_tensor": [[15.2, 0, 0], [0, 18.2, 0], [0, 0, 18.6]], "electronic_permittivity_tensor": [[8.79, 0, 0], [0, 8.54, 0], [0, 0, 8.8]], "born_charges_e": [{"site": "Ba", "mean": 2.64, "tensor": [[2.28, 0, 0], [0, 3.53, 0.73], [0, 0.67, 2.1]]}, {"site": "Sr", "mean": 2.05, "tensor": [[2.25, 0, 0], [0, 1.39, 0.07], [0, 0.13, 2.5]]}, {"site": "Zn", "mean": 1.76, "tensor": [[2.05, 0, 0], [0, 1.46, 0.11], [0, -0.26, 1.76]]}, {"site": "P1", "mean": -3.2, "tensor": [[-3.44, 0, 0], [0, -3.21, 0.09], [0, 0.04, -2.94]]}, {"site": "P2", "mean": -3.25, "tensor": [[-3.15, 0, 0], [0, -3.18, -0.52], [0, -0.14, -3.42]]}], "infrared_active_frequencies_cm-1": [67, 74, 76, 82, 93, 97, 101, 129, 138, 138, 145, 172, 196, 201, 214, 228, 231, 240, 245, 257, 263, 280], "permittivity_that_each_adds": [0.21, 0.16, 0.09, 0.37, 0.34, 0.0, 0.08, 1.01, 0.03, 0.14, 0.07, 0.19, 1.27, 1.98, 0.09, 1.9, 0.05, 0.11, 0.26, 0.05, 0.11, 0.06], "other_optical_frequencies_cm-1": [65, 108, 134, 225, 237], "highest_polar_longitudinal_frequency_cm-1": 298}, "ground_state": {"method": "r²SCAN+rVV10", "program": "dft", "energy_above_hull_meV_per_atom": 0, "magnetic_order": "none"}, "notes_on_the_results": {"notes": ["The least direct gap is only 1.10 eV in r²SCAN+rVV10, whose gaps are usually too narrow, so the electronic permittivity and the figures that grow with it may be too large. In our tests r²SCAN's ε∞ was 7% above measurement in GaAs, but 29% in Cu₂O, whose band edge has d states.", "Of the 8.61 that the ions add to the mean permittivity, 1.98 comes from the vibration at 201 cm⁻¹ (kinetic energy 77% P and 18% Sr), 1.90 from that at 228 cm⁻¹ (80% P and 11% Sr) and 1.27 from that at 196 cm⁻¹ (63% P, 24% Zn and 11% Sr). The lowest vibration that adds 0.1 or more is at 67 cm⁻¹ (51% Ba and 43% Zn), and adds 0.21. The polar vibrations' mean frequency, weighted by what each adds and taken over inverse squares, is 145 cm⁻¹.", "The lowest optical vibration's kinetic energy is 94% Ba, and the highest one's 91% P.", "The remaining notes are on the crystal's structure and ground state.", "At its size, the gap in r²SCAN+rVV10 is typically 20 to 40% too narrow, by our tests, and can be under half the real one."]}, "run_times": {"this_property": ["r²SCAN+rVV10 finite-difference Γ-point phonons with their ground state (10 atoms, 120 k-points): 4.1 min on 4 vCPUs (AMD EPYC 9R45).", "r²SCAN DFPT permittivity and Born charges with their ground state (10 atoms, 120 k-points, further k-points of its own for the field's response): 8.5 min on 4 vCPUs (AMD EPYC 7R13).", "Together these used 50 vCPU-minutes."]}}